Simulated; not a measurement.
{"formula": "CuGa3As2Te2", "space_group": "P-4m2", "property": "point defect", "of": {"defect": "C on As's site"}, "method": {"name": "r²SCAN+rVV10 supercell at one k-point, searched from several starting structures in PBEsol, corrected for its size, and set against HSE06's band edges", "program": "VASP 6.6.1, with our DFT code for the band edges and the permittivity, and pydefect 0.10.1 for the correction", "known_error": "Twenty-four acceptors' levels were 0.26 eV from measured ones on average, and mostly too deep; formation energies were 0.5 eV off for Schottky and Frenkel pairs, nearly all in halides, and a like calculation of neutral oxygen vacancies was 0.8 eV off."}, "notes": ["Charges from +1 to −1 were calculated, in a supercell of 64 atoms whose images lie 11.6 Å apart. There, at one mean-value k-point, away from Γ, VASP relaxed eight defect structures with PBEsol, and then, with r²SCAN+rVV10, the best at each charge that the defect held. A relaxation stops, often at its first step in the second functional, once it is predicted to gain under 4 meV more in the first or 8 meV in the second, and that gain is counted. One that runs out of steps may have up to 50 meV left. The size correction (after Kumagai and Oba) uses a static permittivity of 12.3 to 12.5 by axis, from our DFT code's perturbation theory with r²SCAN. That functional gives this crystal a direct gap of only 0.42 eV, so the permittivity is a rough one, from a coarse k-mesh that avoids the points of high symmetry.", "Only the nearest neighbours are listed, so longer bonds may be left out.", "The remaining notes are on the crystal's structure and ground state.", "r²SCAN+rVV10 puts Cu's and Ag's filled d levels too high, so such a compound's gap is typically 0.6 to 1.1 eV too narrow, and can close.", "With spin–orbit coupling a gap in r²SCAN+rVV10 is usually too narrow, so it needn't be nearer the real one than the gap without."], "values": {"host_band_gap_eV": 0.93, "stable_charges": [0, -1], "transition_levels": [{"charges": "0/-1", "above_valence_band_eV": 0.04, "below_conduction_band_eV": 0.9, "kind": "shallow acceptor"}], "formation_energy_with_fermi_level_at_valence_band_top_eV": {"0": 2.2, "-1": 2.23}, "formation_energy_with_fermi_level_in_mid_gap_eV": 1.77, "growth_for_these_energies": {"favours_the_defect": "most", "chemical_potentials_from_elements_at_0_K_eV": {"C": 0.0, "As": -0.48}, "in_equilibrium_with": ["the phases into which the crystal would decompose, in its place", "elemental C", "solid GaAs from the Materials Project", "solid CuGaTe₂ from the Materials Project", "solid Cu₃Ga from the Materials Project", "solid GaTe from the Materials Project"]}}, "structure": {"cell": {"a": 4.098, "c": 11.733}, "sites": [["Cu", "1a", 0, 0, 0], ["Ga", "1d", 0, 0, 0.5], ["Ga", "2f", 0.5, 0.5, 0.2653], ["As", "2g", 0, 0.5, 0.3822], ["Te", "2g", 0, 0.5, 0.8742]], "relaxed_in": "r²SCAN+rVV10", "starting_structure": "a calculated one, made by putting other elements into a structure from the Materials Project or the Crystallography Open Database and relaxing it with the learned potential PET-OMat"}, "ground_state": {"method": "r²SCAN+rVV10", "program": "our DFT code", "energy_above_hull_meV_per_atom": 16, "magnetic_order": "none"}, "notes_on_the_results": {"notes": ["Aligned by the mean electrostatic potential, HSE06's valence-band top lies 0.34 eV below r²SCAN+rVV10's, and its conduction-band bottom 0.20 eV above r²SCAN+rVV10's, whose gap is 0.40 eV with the supercell's settings. These values leave out spin–orbit coupling, which narrows the ground state's gap by 0.12 eV. Unless it is said below, a deep level stays put while those edges move, so its depth changes by that edge's shift.", "The level (0/−1) is shallow: no deeper state of its hole was found by a search that began in PBEsol, and a hydrogen-like model with a calculated band mass of 0.4 free-electron masses binds it by roughly 0.035 eV.", "At a charge of −1, it has 4 Ga at 2.05 Å, where As had 4 Ga at 2.47 Å.", "These energies put the crystal 16 meV per atom above its competing phases of other formulas, which is within the functional's error, so it is taken as level with them, which narrows the chemical potentials' range or fixes them."]}, "run_times": {"this_property": ["Our DFT code, r²SCAN single point, 2 runs (8 atoms): 11 s (50 k-points) and 14 s (196 k-points) on 4 vCPUs (AMD EPYC).", "Our DFT code, r²SCAN single point with band energies, 3 runs (8 atoms): from 11 s (147 k-points, bands at 4 k-points) to 30 s (128 k-points, bands at 85 k-points) on 4 vCPUs (AMD EPYC), summing to 54 s.", "Our DFT code, HSE06 single point with band energies (8 atoms, 147 k-points, bands at 3 k-points): 2.0 min on 16 vCPUs (AMD EPYC).", "Our DFT code, HSE06 single point (8 atoms, 147 k-points): 60 s on 16 vCPUs (AMD EPYC).", "Our DFT code, r²SCAN DFPT permittivity and Born charges with their ground state (8 atoms, 50 k-points): 6.3 min on 4 vCPUs (AMD EPYC).", "Our DFT code, r²SCAN DFPT Γ-point phonons with their ground state (8 atoms, 50 k-points): 22 min on 4 vCPUs (AMD EPYC).", "pydefect, finite-size charge corrections, 7 runs: 2 to 3 s each on 4 vCPUs (AMD EPYC), summing to 16 s.", "Its runs, timed or not, include those on the perfect crystal, and any on an element, but not those behind its hull of competing phases."]}}